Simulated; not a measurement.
{"formula": "SrCa2Se3", "space_group": "P-3m1", "property": "point defect", "of": {"defect": "Pr on Ca's site"}, "method": {"name": "HSE06 supercell at one k-point, with the atoms held where r²SCAN+rVV10 left them after a search in PBEsol, and corrected for its size, with the 4f electrons of Pr held in the core, as many as Pr³⁺ has", "program": "VASP 6.6.1, with our DFT code for the band gap and the permittivities, and pydefect 0.10.1 for the correction", "known_error": "This sort of defect wasn't checked systematically, but donors' levels deeper than 0.1 eV were 0.3 eV from measured ones on average, and anion vacancies' 0.5 eV; any level at which the 4f shell of Pr gains or loses an electron is missing, and so is any charge that needs one."}, "notes": ["Charges from +1 to −3 were calculated, in a supercell of 54 atoms whose images lie 12.8 Å apart. There, at one mean-value k-point, away from Γ, VASP relaxed 20 defect structures with PBEsol, and then, with r²SCAN+rVV10, the best at each charge that the defect held. A relaxation stops, often at its first step in the second functional, once it is predicted to gain under 4 meV more in the first or 8 meV in the second, and that gain is counted. One that runs out of steps may have up to 50 meV left. The size correction (after Kumagai and Oba) uses a static permittivity of 10.6 to 10.7 by axis.", "Only the nearest neighbours are listed, so longer bonds may be left out.", "The remaining notes are on the crystal's structure and ground state.", "The gap in r²SCAN+rVV10 is typically 20 to 30% too narrow, by our tests."], "caution": "Some of these results are doubtful; see the notes after them.", "values": {"host_band_gap_eV": 2.97, "stable_charges": [1, 0], "transition_levels": [{"charges": "+1/0", "above_valence_band_eV": null, "below_conduction_band_eV": null}]}, "structure": {"cell": {"a": 4.255, "c": 10.437}, "sites": [["Sr", "1a", 0, 0, 0], ["Ca", "2d", "1/3", "2/3", 0.3388], ["Se", "1b", 0, 0, 0.5], ["Se", "2d", "1/3", "2/3", 0.8217]], "relaxed_in": "r²SCAN+rVV10", "starting_structure": "a calculated one from the Open Quantum Materials Database"}, "ground_state": {"method": "r²SCAN+rVV10", "program": "our DFT code", "energy_above_hull_meV_per_atom": 9, "magnetic_order": "none"}, "notes_on_the_results": {"notes": ["VASP then ran HSE06 on three of the defect's structures and on the perfect cell, with the atoms held. Those are the states that were stable in r²SCAN or might become so, and the hybrid hasn't tested any other charge. The valence-band top is the perfect cell's highest level, moved by r²SCAN's step from its k-point to the true top, and the gap of 3.0 eV is HSE06's by our DFT code.", "A carrier is widely spread in the hybrid. In so small a cell its exchange with itself and the size correction then make its level too deep, so that isn't settled.", "As the Fermi level rises through the gap, the defect's charge goes from +1 to 0. (+1/0) isn't settled, and came out 2.76 eV above the valence-band top and 0.21 eV below the conduction-band bottom. No negative state was found to be stable in the gap (though the crossing (0/−1) lies only 0.19 eV inside the conduction band).", "Counting from the valence-band top, the study from r²SCAN+rVV10's energies, in the same gap, has (+1/0) at 2.84 eV.", "At a charge of +1, it has 6 Se at 2.97 Å, where Ca had 6 Se at 2.98 Å. At a charge of 0, with one unpaired electron and 43% of the atoms' spin on one Pr, it has 6 Se at 2.98 Å, where Ca had 6 Se at 2.98 Å.", "At a charge of 0 a carrier has a wide orbital, which in so small a cell gains up to 0.09 eV too much by exchange with itself, so it may be bound that much less.", "The 4f electrons of Pr are held in the core, so any band edge, level or trapping that they would bring is left out. At a charge of −1 the extra electrons spread widely from each of the search's usual starting structures that settled in PBEsol, whose conduction band lies too low. So four distorted starting structures were relaxed again at a k-point where that band lies 0.55 eV higher. None gave a settled structure with those electrons localised in the gap. A DX centre isn't ruled out.", "HSE06 often makes so wide a gap too narrow, by a few tenths of an eV or, in the widest, by over 2 eV, so levels may lie further from one edge or both than is given, and one just inside the true gap may be missed."]}, "run_times": {"this_property": ["Our DFT code, r²SCAN single point, 2 runs (6 atoms): 6 s (81 k-points) and 8 s (243 k-points) on 4 vCPUs (AMD EPYC).", "Our DFT code, r²SCAN single point with band energies, 2 runs (6 atoms, 81 k-points): 7 s (bands at 11 k-points) and 13 s (bands at 58 k-points) on 4 vCPUs (AMD EPYC).", "Our DFT code, HSE06 single point with band energies (6 atoms, 81 k-points, bands at 1 k-point): 24 s on 16 vCPUs (AMD EPYC).", "Our DFT code, r²SCAN single point with band energies (6 atoms, 144 k-points, bands at 4 k-points): 8 s on 4 vCPUs (Intel Xeon).", "Our DFT code, r²SCAN DFPT Γ-point phonons, permittivity and Born charges with their ground state (6 atoms, 81 k-points, further k-points of its own for the field's response): 14 s on 16 vCPUs (AMD EPYC).", "pydefect, finite-size charge corrections, 27 runs: 2 to 3 s each on 4 vCPUs, summing to 56 s.", "Its runs, timed or not, include those on the perfect crystal, and the semilocal search for the defect's structures."]}}